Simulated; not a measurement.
{"formula": "MgGeAs2", "space_group": "I-42d", "property": "Seebeck coefficient against doping and temperature", "of": {"carriers": "electrons"}, "method": {"name": "Boltzmann equation at a constant relaxation time, on HSE06's bands with spin–orbit coupling, as our own script fitted them to its levels and r²SCAN's", "program": "The DFT code and BoltzTraP2 26.3.1", "known_error": "In our only tests with gaps over 1 eV in r²SCAN, on three oxides and TiCoSb, whose gaps reach 2.2 eV, it fell short of all 14 measured coefficients, typically by a third."}, "notes": ["BoltzTraP2 interpolated the bands from 158 k-points that symmetry leaves distinct, and misses further points near the edges by about 2 meV.", "Each mass is that of one parabolic band with as many electrons and the same conductivity or Seebeck coefficient.", "The values without an axis are for grains of all orientations side by side.", "While one sign of carrier conducts, the coefficient depends on how the relaxation time changes with energy, and not on its length. The second set of values has scattering in proportion to the density of states, which in doped crystals missed measurements by more, nearly always falling short, and sometimes had the wrong sign.", "Doping only moves the Fermi level in the static crystal's bands, which is crude at 10²¹ per cm³. Phonon drag and polarons are left out, and whether the crystal can be so doped or so heated isn't calculated.", "The remaining notes are on the crystal's structure and ground state.", "The gap in r²SCAN is typically 20 to 30% too narrow, by our tests."], "values": {"net_doping_per_cm3": [1e+18, 1e+19, 1e+20, 1e+21], "seebeck_coefficient_microvolt_per_K": {"300 K": [-216, -78, -99, -57], "600 K": [-356, -208, -178, -101], "900 K": [-537, -360, -245, -134]}, "seebeck_coefficient_with_scattering_by_density_of_states_microvolt_per_K": {"300 K": [-165, -33, 71, -15], "600 K": [-256, -85, 44, 12], "900 K": [-356, -169, -15, 40]}, "seebeck_coefficient_by_axis_microvolt_per_K": {"a": {"300 K": [-217, -79, -100, -58], "600 K": [-360, -212, -180, -102], "900 K": [-542, -364, -248, -136]}, "c": {"300 K": [-215, -76, -96, -56], "600 K": [-351, -201, -174, -99], "900 K": [-528, -351, -239, -129]}}, "conductivity_over_relaxation_time_1e18_per_ohm_m_s": {"300 K": [0.24, 2.0, 11, 65], "600 K": [0.18, 1.6, 9.5, 60], "900 K": [0.11, 1.0, 7.8, 53]}, "conductivity_over_relaxation_time_by_axis_1e18_per_ohm_m_s": {"a": {"300 K": [0.23, 2.0, 11, 66], "600 K": [0.18, 1.5, 9.5, 60], "900 K": [0.11, 1.0, 7.8, 54]}, "c": {"300 K": [0.25, 2.2, 10, 64], "600 K": [0.19, 1.6, 9.3, 58], "900 K": [0.11, 1.0, 7.6, 50]}}, "undoped_seebeck_coefficient_microvolt_per_K": {"900 K": -405}, "undoped_seebeck_coefficient_with_scattering_by_density_of_states_microvolt_per_K": {"900 K": -793}, "undoped_seebeck_coefficient_by_axis_microvolt_per_K": {"a": {"900 K": -429}, "c": {"900 K": -360}}, "undoped_conductivity_over_relaxation_time_1e18_per_ohm_m_s": {"900 K": 0.00031}, "undoped_conductivity_over_relaxation_time_by_axis_1e18_per_ohm_m_s": {"a": {"900 K": 0.00031}, "c": {"900 K": 0.00033}}, "undoped_carriers_of_each_sign_per_cm3": {"900 K": 2000000000000000.0}, "fermi_level_above_the_conduction_band_bottom_eV": {"300 K": [0.01, 0.13, 0.3, 0.46], "600 K": [-0.06, 0.08, 0.25, 0.44], "900 K": [-0.21, -0.02, 0.18, 0.41]}, "conductivity_mass_in_electron_masses": {"300 K": [0.12, 0.14, 0.26, 0.43], "600 K": [0.15, 0.18, 0.3, 0.47], "900 K": [0.26, 0.27, 0.36, 0.54]}, "seebeck_mass_in_electron_masses": {"300 K": [0.11, 0.12, 0.76, 1.9], "600 K": [0.17, 0.24, 0.85, 1.8], "900 K": [0.47, 0.54, 1.0, 1.7]}, "highest_power_factor_over_relaxation_time_1e10_W_per_m_K2_s": {"300 K": 22, "600 K": 62, "900 K": 94}, "doping_at_that_power_factor_per_cm3": {"300 K": 7e+20, "600 K": 8e+20, "900 K": 9e+20}, "seebeck_coefficient_at_that_power_factor_microvolt_per_K": {"300 K": -68, "600 K": -113, "900 K": -142}, "with_a_coefficient_of_at_least_100_microvolt_per_K": {"highest_power_factor_over_relaxation_time_1e10_W_per_m_K2_s": {"300 K": 1.3}, "doping_at_that_power_factor_per_cm3": {"300 K": 3e+18}, "seebeck_coefficient_at_that_power_factor_microvolt_per_K": {"300 K": -132}}, "gap_of_these_bands_eV": 1.5}, "structure": {"cell": {"a": 5.963, "c": 11.097}, "sites": [["Mg", "4a", 0, 0, 0], ["Ge", "4b", 0, 0, 0.5], ["As", "8d", 0.2753, 0.25, 0.125]], "relaxed_in": "r²SCAN", "starting_structure": "a calculated one from the Materials Project"}, "ground_state": {"method": "r²SCAN", "program": "dft", "energy_above_hull_meV_per_atom": 8, "magnetic_order": "none"}, "notes_on_the_results": {"notes": ["The bands are r²SCAN's, corrected by a fit to HSE06's own levels at 45 k-points. Near the edges the fit misses a point that is left out of it by about 2 meV, on average.", "The bands have a gap of 1.50 eV, against a gap of 1.17 eV in r²SCAN with spin–orbit coupling.", "Within 0.3 eV of their bottom, the conduction bands have minima at Γ (one valley), at the zone-boundary point k = (0.5, 0.5, 0) (2 valleys, 0.25 eV higher) and at the zone-boundary point k = (0.5, 0.5, 0) (2 valleys, 0.29 eV higher). Here k is in the reciprocal axes of the conventional cell. Valleys with a barrier of under 15 meV between them count as one.", "The undoped values hang on the gap, and the coefficient above all on the assumption that electrons and holes have the same relaxation time. At 900 K they hold only for a perfect crystal, since a real one's defects can outnumber so few carriers. At 300 and 600 K the gap is too wide for the sums to give them.", "The highest power factor is sought among the dopings of 10¹⁷ to 10²¹ per cm³ that give the coefficient the carriers' own sign, and leave the Fermi level within 0.5 eV of the gap. At 300 K its coefficient is under 100 μV/K in size, so the carriers' own conduction of heat would leave a poor thermoelectric."]}, "run_times": {"this_property": ["r²SCAN+SOC single point with band energies, 4 runs (8 atoms, 75 k-points): from 31 s (bands at 64 k-points) to 53 s (bands at 98 k-points) on 16 vCPUs (AMD EPYC), summing to 2.5 min.", "r²SCAN+SOC single point with band energies (8 atoms, 75 k-points, bands at 5 k-points): 49 s on 4 vCPUs (AMD EPYC).", "Gaussian-process model of a hybrid's correction to the bands, 3 runs: 1 s each on 4 vCPUs (AMD EPYC), summing to 3 s.", "HSE06+SOC single point with band energies, 2 runs (8 atoms, 16 k-points, light settings): 5.2 min (bands at 22 k-points) and 9.6 min (bands at 18 k-points) on 16 vCPUs (AMD EPYC).", "BoltzTraP2, band interpolation and Boltzmann transport (8 atoms, 16 bands, 158 irreducible k-points): 11 s on 4 vCPUs (AMD EPYC).", "BoltzTraP2, band interpolation and search for valleys (8 atoms, 16 bands, 158 irreducible k-points): 8 s on 4 vCPUs (AMD EPYC).", "Together these used 4.7 vCPU-hours."]}}